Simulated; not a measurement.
{"formula": "Mg3ZnSe4", "space_group": "P-43m", "property": "Raman spectrum", "method": {"name": "harmonic modes at Γ, from force constants by displacements in r²SCAN+rVV10, and Born charges and Raman tensors by perturbation theory in r²SCAN, with Placzek's formula for a powder's areas at 532 nm and 300 K, off resonance", "program": "The DFT code, with our own scripts for the modes, their symmetries and their areas", "known_error": "In our tests on 40 insulators, half of 110 measured Raman lines were met within 1.4%, and nine in ten within 7%; the line of largest area was the one that is measured strongest in 8 of 10 crystals (whose spectra we took from memory), and no efficiency was set against a measured one."}, "notes": ["Strongest means of largest area. Widths aren't calculated, and a narrow line may stand taller.", "Only a few kinds of bond are examined in naming a mode's motion, so it may also stretch others.", "The remaining notes are on the crystal's structure and ground state.", "The gap in r²SCAN+rVV10 is typically 20 to 30% too narrow, by our tests."], "caution": "Some of these results are doubtful; see the notes after them.", "structure": {"cell": {"a": 5.857}, "sites": [["Mg", "3c", 0, 0.5, 0.5], ["Zn", "1a", 0, 0, 0], ["Se", "4e", 0.2434, 0.2434, 0.2434]], "relaxed_in": "r²SCAN+rVV10", "starting_structure": "a calculated one from the Alexandria database"}, "values": {"lines_allowed_by_symmetry": 6, "strongest_line_cm-1": 77, "strongest_line_percent_of_area": 55, "strongest_line_efficiency_1e-9_per_cm_per_sr": 34, "total_efficiency_1e-9_per_cm_per_sr": 61, "lines": [{"frequency_cm-1": 77, "symmetry": "T2", "area_percent_of_strongest": 100, "kinetic_energy_and_motion": "Se 55%, Zn 31%"}, {"frequency_cm-1": 177, "symmetry": "E", "area_percent_of_strongest": 16, "kinetic_energy_and_motion": "Se 100%"}, {"frequency_cm-1": 181, "symmetry": "A1", "area_percent_of_strongest": 3, "kinetic_energy_and_motion": "Se 100%"}, {"frequency_cm-1": 192, "symmetry": "T2", "area_percent_of_strongest": 13, "kinetic_energy_and_motion": "Zn 52%, Se 48%; stretches Zn–Se"}, {"frequency_cm-1": 279, "symmetry": "T2", "area_percent_of_strongest": 48, "kinetic_energy_and_motion": "Mg 76%, Se 24%; stretches Mg–Se"}, {"frequency_cm-1": 313, "symmetry": "T2", "area_percent_of_strongest": 3, "kinetic_energy_and_motion": "Mg 95%; stretches Mg–Se"}], "optical_modes_by_where_symmetry_allows_them": {"Raman": "A1 + E", "Raman and infrared": "4T2", "neither Raman nor infrared": "2T1"}, "mean_electronic_permittivity": 4.7}, "ground_state": {"method": "r²SCAN+rVV10", "program": "dft", "energy_above_hull_meV_per_atom": 31, "magnetic_order": "none"}, "notes_on_the_results": {"notes": ["With a least direct gap of only 2.79 eV in r²SCAN+rVV10, the Raman strengths are rough, and in our test a gap of 1.2 eV gave ZnO the wrong strongest line. They grow fast as a gap narrows, so any error in the gap shows in them, and a laser of 2.33 eV that is near the real gap, or above it, gives other strengths, by resonance.", "Polar modes are given at their transverse frequencies, with only the Raman area that is scattered within about 15 cm⁻¹ of those. Their longitudinal and oblique waves scatter at other frequencies, up to 343 cm⁻¹, and are left out of the lines, the total and the shares.", "A separate calculation of its harmonic spectrum, by frozen waves, found no imaginary mode at its own wavevectors."]}, "run_times": {"this_property": ["r²SCAN+rVV10 finite-difference Γ-point phonons with their ground state (8 atoms, 5×5×5 k-mesh): 3.2 min on 4 vCPUs (Intel Xeon Platinum 8259CL).", "r²SCAN DFPT permittivity and Born charges with their ground state (8 atoms, 5×5×5 k-mesh, further k-points of its own for the field's response): 39 s on 4 vCPUs (Intel Xeon Platinum 8259CL).", "r²SCAN DFPT Raman tensors and χ⁽²⁾ with their ground state (8 atoms, 4×4×4 k-mesh, 5×5×5 k-mesh for the density and further k-points of its own for the field's response): 49 s on 16 vCPUs (AMD EPYC).", "Together these used 29 vCPU-minutes."]}}